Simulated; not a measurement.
{"formula": "Nb2Fe3Sn", "space_group": "P6_3/mmc", "property": "orbital make-up of the electronic states", "method": {"name": "r²SCAN, with Löwdin's projections of the states", "program": "our DFT code", "known_error": "In our tests on 61 crystals, our DFT code and VASP agreed within 0.05 eV on a centre and 1 point on a share nine times in ten, but another choice of orbitals often changes a share by 10 to 60% of itself, and typically moves a centre by 0.1 eV, or by 0.3 for an early metal's d and 0.7 for a metal's p."}, "notes": ["Our DFT code projects the states on free atoms' orbitals, made orthogonal by Löwdin's method, and our own script averages over energy, so counts and shares are approximate.", "A shell's centre is the mean energy of the middle 80% of its filled states, over all its element's atoms, and its marks are the means around their 10% and 90% points. Its count includes its share of the bonds, so a formally empty shell has one too.", "Energies are from the Fermi level, and states are counted down to −12 eV, or −17 for Nb 4d, Sn 5s and Sn 5p. A shell may have gaps between its marks, so its centre is a mean and needn't be a level. Weight in a distant band can pull a mark far out, and the centre too.", "Densities of states are of both spins, and are converged to about 5%, except beside narrow peaks and in dips. Those at the Fermi level are averaged over about 0.1 eV, so beside a steep edge they take in its tail.", "The rest of the states lies in shells that aren't named, such as most elements' outer s, or in no orbital, as between the atoms. Most metals' empty p shells aren't projected on, so their neighbours' counts and shares take in part of that weight.", "These states are calculated without spin–orbit coupling, which would split Sn 5p.", "The remaining notes are on the crystal's structure and ground state.", "r²SCAN puts the magnetic metals Cr, Fe and Co too low in energy beside many of their compounds, so one that has been made can seem unstable, most of all where that element is among its competing phases.", "r²SCAN can give a metal moments that are too large, or that the real one lacks, and can choose the wrong order."], "values": {"filled_shells": {"Nb 4d": {"electrons_per_atom": 4.4, "centre_eV": -2.03, "lower_mark_eV": -4.7, "upper_mark_eV": -0.4}, "Fe 3d": {"electrons_per_atom": 6.7, "centre_eV": -2.69, "lower_mark_eV": -4.4, "upper_mark_eV": -0.9}, "Sn 5s": {"electrons_per_atom": 1.3, "centre_eV": -8.79, "lower_mark_eV": -9.9, "upper_mark_eV": -3.6}, "Sn 5p": {"electrons_per_atom": 3.2, "centre_eV": -3.81, "lower_mark_eV": -6.0, "upper_mark_eV": -1.2}}, "states_at_the_fermi_level_per_eV_per_atom": 0.65, "mean_states_per_eV_per_atom_in_ranges_from_the_fermi_level": {"−1.5 to 0 eV": 1.08, "−0.3 to 0 eV": 0.86, "0 to 0.3 eV": 0.88, "0 to 1.5 eV": 0.8}, "shares_at_the_fermi_level_percent": {"Nb 4d": 49, "Fe 3d": 38, "Sn 5p": 3, "the rest": 9}, "states_at_the_fermi_level_per_eV_per_atom_of_its_element": {"Nb 4d": 0.94, "Fe 3d": 0.5, "Sn 5s": 0.012, "Sn 5p": 0.13}}, "structure": {"cell": {"a": 4.978, "c": 8.506}, "sites": [["Nb", "4f", "1/3", "2/3", 0.0657], ["Fe", "6h", 0.8243, 0.6486, 0.25], ["Sn", "2a", 0, 0, 0]], "relaxed_in": "r²SCAN", "starting_structure": "a calculated one from the Alexandria database"}, "ground_state": {"method": "r²SCAN", "program": "our DFT code", "energy_above_hull_meV_per_atom": 58, "magnetic_order": "antiferromagnetic"}, "notes_on_the_results": {"notes": ["Within 1.5 eV of the Fermi level the density of states, per eV and atom and averaged over about 0.1 eV, is highest (1.98) at −1.35 eV. It stays above half of that from −1.63 to −1.02 eV, which reaches beyond those 1.5 eV. Within 1.5 eV of the Fermi level it is lowest (0.50) at +0.45 eV."]}, "run_times": {"this_property": ["Our DFT code, r²SCAN single point with density of states (12 atoms, 256 k-points, 1,800-point k-mesh for the density of states, spin-polarised): 75 s on 16 vCPUs (AMD EPYC)."]}}